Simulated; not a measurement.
{"formula": "Cs2SbHCl6", "space_group": "Cm", "property": "spin–orbit splittings at the band edges", "method": {"name": "r²SCAN with spin–orbit coupling", "program": "dft", "known_error": "In our tests on 11 semiconductors with no atom heavier than tellurium, r²SCAN's split-off energies were typically 5% under the measured ones (in Carrier and Wei, arXiv:cond-mat/0403409), while its gaps are usually too narrow, and its spin splittings have had only one test against measurement (Sakano et al., arXiv:1205.3005)."}, "notes": ["The bands, and so the gap, were made self-consistent with spin–orbit coupling, with no atom moved.", "Coordinates of k are in the reciprocal axes of the conventional cell.", "The remaining notes are on the crystal's structure and ground state.", "The gap of a halide in r²SCAN+rVV10 is typically 25 to 35% too narrow, by our tests."], "caution": "The crystal's structure or ground state is in some doubt; see the notes after the results.", "structure": {"cell": {"a": 10.268, "b": 11.008, "c": 7.199, "beta": 133.99}, "sites": [["Cs", "4b", 0, 0.2443, 0], ["Sb", "2a", 0.4958, 0, 0.4963], ["H", "2a", 0.7966, 0, 0.2969], ["Cl", "2a", 0.266, 0, 0.0222], ["Cl", "2a", 0.2683, 0, 0.5165], ["Cl", "2a", 0.7891, 0, 0.4982], ["Cl", "2a", 0.7857, 0, 0.0647], ["Cl", "4b", 0.497, 0.238, 0.497]], "relaxed_in": "r²SCAN+rVV10", "starting_structure": "a calculated one from the Alexandria database"}, "values": {"r²SCAN_gap_without_the_coupling_eV": 3.35, "r²SCAN_gap_with_the_coupling_eV": 3.27, "valence_top_at": "near k = (0, 0.5, 0.5)", "conduction_bottom_at": "near k = (0, 0.08, 0)", "valence_spin_splitting_meV": 8, "conduction_spin_splitting_meV": 11, "conduction_spin_splitting_coefficient_α_eV_Å": 0.14}, "ground_state": {"method": "r²SCAN+rVV10", "program": "dft", "energy_above_hull_meV_per_atom": 12, "magnetic_order": "none"}, "notes_on_the_results": {"notes": ["Without the coupling, neither edge is a threefold level that lies clear of the other bands, so no split-off energy is given.", "Spins at the valence edge: the band's two branches lie 8.1 meV apart. The edge is a valley away from the k-points at which time reversal makes them meet, so it has no linear coefficient.", "Spins at the conduction edge: the band's two branches lie 11 meV apart. The edge lies 0.048 Å⁻¹ from Γ, where time reversal makes them meet, and 1.5 meV lower than the band there. Near Γ they part by 2αk, with a linear coefficient α of 0.14 eV Å roughly across [1 0 1] and next to nothing along it. The spins turn the opposite way to k as k goes round the point, in Dresselhaus's pattern. Their component along any one axis makes up at most 63% of their squared length, with each direction of k weighted by its splitting squared. But the spin–orbit field that splits the branches keeps less to one axis than the spins do, since they follow it more fully along some axes than along others. The field's share, which is the largest α² over the sum of α² along α's three principal axes, is 56%, and counts as the overall share. Rashba's pattern makes up 2% of the spins' squared length, with the same weights.", "The remaining notes are on the crystal's structure and ground state.", "The crystal's relaxation moved far from the starting structure."]}, "run_times": {"this_property": ["r²SCAN single point, 2 runs (10 atoms): 13 s (36 k-points) and 26 s (128 k-points) on 4 vCPUs (Intel Xeon).", "r²SCAN single point with band energies (10 atoms, 36 k-points, bands at 84 k-points): 10 s on 16 vCPUs (Intel Xeon).", "r²SCAN single point with band energies (10 atoms, 36 k-points, bands at 56 k-points): 31 s on 4 vCPUs (Intel Xeon).", "r²SCAN+SOC single point with band energies (10 atoms, 36 k-points, with a search for the band edges over many further k-points): 60 s on 16 vCPUs (Intel Xeon).", "Together these used 23 vCPU-minutes."]}}